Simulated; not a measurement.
{"formula": "CsRbAg2Br4", "space_group": "P4/mmm", "property": "refractive index and optical absorption", "method": {"name": "r²SCAN+rVV10 by independent particles, moved to HSE06's gap, without excitons, local fields, phonons or spin–orbit coupling", "program": "dft", "known_error": "In our tests on 54 crystals with direct gaps over 1.2 eV, it missed the refractive index measured below the gap by 3% on average, while Abbe numbers were about a quarter too high, and absorption near the edge was often only half the measured."}, "notes": ["The onsets share the error of HSE06's gap. In our tests on 80 compounds of Cu or Ag, HSE06 missed the measured gap by 0.35 eV on average, and was usually too narrow.", "The remaining notes are on the crystal's structure and ground state.", "r²SCAN+rVV10 puts Cu's and Ag's filled d levels too high, so such a compound's gap is typically 1 to 2 eV too narrow, and can close."], "caution": "The crystal's structure or ground state is in some doubt; see the notes after the results.", "structure": {"cell": {"a": 5.493, "c": 8.824}, "sites": [["Cs", "1a", 0, 0, 0], ["Rb", "1b", 0, 0, 0.5], ["Ag", "2h", 0.5, 0.5, 0.3229], ["Br", "4i", 0, 0.5, 0.2718]], "relaxed_in": "r²SCAN+rVV10", "starting_structure": "a calculated one from the Alexandria database"}, "values": {"refractive_index_at_long_wavelengths": 1.89, "electronic_permittivity": 3.58, "refractive_index_at_589_nm": 1.97, "refractive_index_at_589_nm_by_polarisation": {"across c": 2.03, "along c": 1.84}, "birefringence_at_long_wavelengths": 0.149, "birefringence_at_589_nm": 0.185, "abbe_number": null, "onset_of_direct_absorption_at_1_per_μm_eV": 3.27, "onset_above_band_gap_eV": 1.96, "onset_of_direct_absorption_at_10_per_μm_eV": 3.59, "direct_absorption_at_589_nm_per_μm": 0, "efficiency_of_an_ideal_solar_cell_0.5_μm_thick_by_direct_absorption_percent": 1.0}, "ground_state": {"method": "r²SCAN+rVV10", "program": "dft", "energy_above_hull_meV_per_atom": 70, "magnetic_order": "none"}, "notes_on_the_results": {"notes": ["Every transition is moved up by 0.81 eV, which makes the least direct gap 2.55 eV, as in HSE06. The band gap in HSE06 is 1.31 eV, and without phonons nothing is absorbed between the two.", "The transition across r²SCAN+rVV10's least direct gap, at M, is forbidden or nearly so: its Kane energy 2|p|²/m is under 0.01 eV. The first transition at that point whose mean Kane energy is 1 eV or more lies 2.28 eV higher.", "Direct absorption that is under 1 per μm, but can still matter in a thick piece, begins at the least direct gap of 2.55 eV.", "The polarisations' onsets lie close together: their spread, from where one reaches 1 per μm to where all do, is 0.02 eV.", "Up to 10 eV, the mean ε₂, smoothed by 0.1 eV, has peaks of 2.1 at 3.8 eV, 3.8 at 5.2 eV, 2.3 at 6.1 eV and 4.0 at 9.8 eV.", "The mean index rises by 0.0665 from 656 to 486 nm, for an Abbe number of 14.5, which doesn't count, since the crystal absorbs at or near those wavelengths.", "Sunlight (AM1.5G) offers 35.6 mA/cm² above the band gap of 1.31 eV, of which a film 500 nm thick on a mirror, with no reflection at its front, absorbs 1.2 by direct transitions. With only the radiative loss of a perfect absorber with that gap, a film's efficiency would be 1.0%. With so indirect a gap a real film also absorbs with a phonon's help, as silicon does, and could be far more efficient.", "The remaining notes are on the crystal's structure and ground state.", "The crystal's relaxation moved far from the starting structure."]}, "run_times": {"this_property": ["HSE06 single point with band energies (8 atoms, 75 k-points, bands at 3 k-points): 26 s on 16 vCPUs (Intel Xeon).", "r²SCAN+rVV10 single point with independent-particle optics (8 atoms, 128 k-points, 89 bands, k·p interpolation between the k-points): 55 s on 4 vCPUs (Intel Xeon).", "r²SCAN+rVV10 single point with independent-particle optics (8 atoms, 128 k-points, 1 k-point for the optics, 17 empty bands): 24 s on 4 vCPUs (Intel Xeon).", "Together these used 12 vCPU-minutes."]}}